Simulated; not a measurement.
{"formula": "NiSc2GeO6", "space_group": "R3", "property": "effective masses", "method": {"name": "r²SCAN+U without spin–orbit coupling or phonons, as the bare bands' conductivity masses, averaged over each edge's carriers at 300 K", "program": "The DFT code and BoltzTraP2 26.3.1"}, "notes": ["A carrier's mass is the harmonic mean over directions.", "The distance to the next band is the least at one k-point, among the states within 0.1 eV of the edge.", "The moments are held in their order, which a real crystal may have lost at 300 K. Another order, even of nearly the same energy, can halve or double a heavy mass.", "These masses can depend strongly on the U, and with the same U two codes differed by a quarter in one of our tests. Real carriers in such a crystal may hop as small polarons, which are left out.", "The remaining notes are on the crystal's structure and ground state.", "In our tests on oxides of divalent Mn or Ni, the gap in r²SCAN with a U was mostly too narrow, by up to 1.8 eV.", "r²SCAN+U can choose the wrong magnetic order, or give one to a crystal that really has none."], "caution": "Some of these results are doubtful; see the notes after them.", "structure": {"cell": {"a": 5.161, "c": 13.723}, "sites": [["Ni", "3a", 0, 0, 0], ["Sc", "3a", 0, 0, 0.2118], ["Sc", "3a", 0, 0, 0.713], ["Ge", "3a", 0, 0, 0.5048], ["O", "9b", -0.0001, 0.3719, 0.7711], ["O", "9b", 0.0153, 0.7204, 0.5978]], "relaxed_in": "r²SCAN+U (U = 2.4 eV on Ni)", "starting_structure": "a calculated one from the Alexandria database"}, "values": {"electron_mass_mₑ": 10, "electron_masses_by_direction_mₑ": {"in the ab plane": 11, "along c": 8.2}, "electron_density_of_states_mass_mₑ": 17, "effective_density_of_conduction_states_at_300_K_per_cm3": 1.7e+21, "distance_to_the_next_conduction_band_of_its_spin_eV": 0.08, "hole_mass_mₑ": 7.8, "hole_masses_by_direction_mₑ": {"in the ab plane": 12, "along c": 4.7}, "hole_density_of_states_mass_mₑ": 18, "effective_density_of_valence_states_at_300_K_per_cm3": 1.9e+21, "distance_to_the_next_valence_band_of_its_spin_eV": 0.0}, "ground_state": {"method": "r²SCAN+U", "program": "dft", "energy_above_hull_meV_per_atom": 67, "magnetic_order": "antiferromagnetic"}, "notes_on_the_results": {"notes": ["The magnetic cell is twice as large as the crystal's primitive cell. That folds the bands, so the next band can be the same one, brought from another wavevector."], "on_the_method": {"known_error": "We have no test on magnets or on bands as narrow as its electrons' and holes', whose masses depend strongly on the functional and the U, and whose real carriers often hop as small polarons."}}, "run_times": {"this_property": ["r²SCAN+U single point with band energies, 6 runs (20 atoms, 196 k-points, spin-polarised): from 7 s (bands at 2 k-points) to 79 s (bands at 286 k-points) on 16 vCPUs (AMD EPYC), summing to 3.8 min.", "BoltzTraP2, band interpolation and Boltzmann transport (20 atoms, 14 bands, 298 irreducible k-points): 9 s on 4 vCPUs (AMD EPYC).", "Together these used 61 vCPU-minutes."]}}